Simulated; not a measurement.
{"material": "Sc₂Sb on Ge(110)", "family": "metallic compounds on silicon and germanium", "design": {"semiconductor": "Ge", "face": "(110)", "contact": "Sc2Sb"}, "name": "Sc₂Sb on Ge(110)", "semiconductor": "Ge", "semiconductor_face": "(110)", "contact": "Sc2Sb", "contact_structure": "relaxed from COD 8100587", "contact_space_group": "P4/nmm", "spin": "none, so any magnetic order is left out", "terminating_element": null, "segregated_element": null, "method": "Periodic cells of alternating semiconductor and contact, each with two interfaces and its own orientation of the contact, which takes the strain. The learned potential PET-MAD chose each cell's endings and arrangement. Our DFT code then relaxed all but the semiconductor's middle in r²SCAN (PAW, 480 eV). A barrier joins r²SCAN's Fermi level to the bulk's HSE06 band edges through the electrostatic potential in that middle, with spin–orbit coupling in the valence edge. It and the interface energy are means of the cell's two interfaces. The interface energy is against the bulk semiconductor and the strained contact, whose strain energy is the learned potential's, at the chemical potentials given, which are in the middle of any range that is left free, and against the pure element for any added atoms. That with no reservoir has each cell at the potentials that favour it least, of those that the two crystals allow. A relaxation has settled once its forces are under 0.12 eV/Å and the next step promises under 0.03 eV, or once they are under 0.35 eV/Å and two steps have gained under 0.03 eV.", "check_against_measurements": {"summary": "This method failed its comparison with measurements on such contacts. Against published barriers of 12 compound contacts on Si and Ge, half of them sputtered nitrides and most with one reading, it was 0.30 eV off (root mean square). The difference between two contacts was 0.36 eV off, which is worse than the 0.26 eV of predicting none, and had the right sign in only 7 of 18 pairs that differ by 0.2 eV or more. Three of the nitrides, including the worst miss, had an amorphous layer at the interface, which the calculation lacks, but it fails without them too. SiGe and interface energies are unchecked. So these values are this method's, and aren't known to be a real contact's.", "properties": {}}, "known_limit": "In the comparison with measurements, six of the seven contacts on Ge whose electron barriers were calculated under 0.35 eV measure 0.49 to 0.60 eV. So a low calculated electron barrier on Ge, or a high one for holes, is probably not a real contact's.", "notes": ["every interface is clean and at 0 K; the search lets the outer 3 to 4 Å of each crystal mix, which for a reactive metal can take up most or all of the contact, as that may be only 11 Å thick", "the search is short and can miss the lowest arrangement, and the barriers have no image lowering or band bending", "the k-mesh is shifted to leave out the zone's centre, so states at a band's very edge aren't sampled; a negative barrier means that the Fermi level lies in the band, and its size is rough", "VASP supplied the band edges' small steps from the k-mesh to the true extrema, and the spin–orbit shift"], "caution": "Some of these results are doubtful; see the notes after them.", "electron_barrier_eV": 0.47, "hole_barrier_eV": 0.18, "hse06_band_gap_eV": 0.65, "interface_energy_J_per_m2": -0.36, "interface_energy_with_no_reservoir_J_per_m2": 0.61, "values_are": "means over the cells", "cells_without_a_result": 0, "barrier_standard_error_eV": 0.19, "barrier_standard_error_is": "from the difference between a cell's two interfaces", "chemical_potentials_against_the_elements_eV": {"Ge": 0.0, "Sc": -0.69, "Sb": -1.37}, "cells": [{"contact_face": "(001)", "contact_strains_percent": [0.9, -4.8], "area_angstrom2": 68.3, "formula": "Ge75Sb16Sc44", "electron_barrier_eV": 0.47, "hole_barrier_eV": 0.18, "interface_energy_J_per_m2": -0.36, "rough_electron_barriers_at_the_semiconductors_upper_and_lower_faces_from_the_field_in_its_middle_eV": [0.29, 0.66], "depth_of_the_deepest_atom_whose_bonding_differs_from_the_bulks_angstrom": 4.2, "k_mesh": [6, 2, 1], "largest_force_eV_per_angstrom": 0.097, "relaxation_settled": true, "thickest_mixed_layer_angstrom": 3.3, "contact_atoms": 60, "contact_atoms_over_3.6_angstrom_from_the_semiconductors": 39, "structure_from_the_learned_potential": {"lattice_angstrom": [[0.0, 5.676, 0.0], [-12.04, 0.0, 0.0], [2.589, 1.295, 43.973]], "species": ["Sb", "Sb", "Sb", "Sb", "Sc", "Sc", "Sc", "Sc", "Sc", "Sc", "Sc", "Ge", "Ge", "Ge", "Ge", "Ge", "Ge", "Sc", "Ge", "Ge", "Sc", "Ge", "Ge", "Ge", "Sc", "Ge", "Ge", "Ge", "Ge", "Ge", "Ge", "Ge", "Ge", "Ge", "Ge", "Ge", "Ge", "Ge", "Ge", "Ge", "Ge", "Ge", "Ge", "Ge", "Ge", "Ge", "Ge", "Ge", "Ge", "Ge", "Ge", "Ge", "Ge", "Ge", "Ge", "Ge", "Ge", "Ge", "Ge", "Ge", "Ge", "Ge", "Ge", "Ge", "Ge", "Ge", "Ge", "Ge", "Ge", "Ge", "Ge", "Ge", "Ge", "Ge", "Ge", "Ge", "Ge", "Ge", "Ge", "Ge", "Sc", "Sc", "Ge", "Ge", "Ge", "Ge", "Ge", "Ge", "Ge", "Ge", "Ge", "Sc", "Sc", "Sc", "Sc", "Sc", "Sc", "Sc", "Sc", "Sb", "Sb", "Sb", "Sb", "Sc", "Sc", "Sc", "Sc", "Sc", "Sc", "Sc", "Sc", "Sb", "Sb", "Sb", "Sb", "Sc", "Sc", "Sc", "Sc", "Sc", "Sc", "Sc", "Sc", "Sb", "Sb", "Sb", "Sb", "Sc", "Sc", "Sc", "Sc", "Sc", "Sc", "Sc", "Sc"], "cartesian_positions_angstrom": [[-8.123, 2.237, -16.294], [-11.266, 5.072, -16.225], [-2.123, 2.297, -16.228], [-5.19, 5.144, -16.285], [-5.166, 2.304, -15.778], [-2.176, 5.14, -15.721], [-8.22, 5.081, -15.462], [-11.049, 2.215, -15.323], [-11.806, 5.062, -13.024], [-2.296, 2.326, -13.042], [-4.928, 5.413, -13.327], [-9.492, 3.55, -13.384], [-9.517, 0.621, -13.184], [-5.04, 2.555, -13.186], [-2.34, 5.162, -13.128], [0.438, 2.353, -12.124], [-7.406, 4.771, -12.558], [-7.475, 1.909, -12.148], [-4.638, 1.753, -10.915], [-3.244, 5.277, -10.791], [-9.524, 4.361, -10.668], [-9.817, 1.553, -10.245], [-1.7, 1.572, -10.3], [0.164, 5.608, -10.137], [-5.921, 4.422, -10.235], [-6.768, 1.385, -9.614], [-6.136, 2.935, -7.844], [-8.065, 4.451, -8.138], [-4.009, 4.323, -8.159], [0.006, 4.249, -8.048], [-2.025, 2.797, -8.102], [-10.0, 2.847, -8.029], [-2.007, 1.419, -6.02], [-10.033, 1.419, -6.02], [-6.02, 1.419, -6.02], [0.0, 0.0, -6.02], [-8.027, 0.0, -6.02], [-4.013, 0.0, -6.02], [0.0, 4.257, -4.013], [-8.027, 4.257, -4.013], [-4.013, 4.257, -4.013], [-10.033, 2.838, -4.013], [-6.02, 2.838, -4.013], [-2.007, 2.838, -4.013], [-10.033, 1.419, -2.007], [-6.02, 1.419, -2.007], [-2.007, 1.419, -2.007], [-8.027, 0.0, -2.007], [-4.013, 0.0, -2.007], [0.0, 0.0, -2.007], [-8.027, 4.257, 0.0], [-4.013, 4.257, 0.0], [0.0, 4.257, 0.0], [-6.02, 2.838, 0.0], [-2.007, 2.838, 0.0], [-10.033, 2.838, 0.0], [-6.02, 1.419, 2.007], [-2.007, 1.419, 2.007], [-10.033, 1.419, 2.007], [-4.013, 0.0, 2.007], [0.0, 0.0, 2.007], [-8.027, 0.0, 2.007], [-4.013, 4.257, 4.013], [0.0, 4.257, 4.013], [-8.027, 4.257, 4.013], [-2.007, 2.838, 4.013], [-10.033, 2.838, 4.013], [-6.02, 2.838, 4.013], [-2.007, 1.419, 6.02], [-10.033, 1.419, 6.02], [-6.02, 1.419, 6.02], [0.0, 0.0, 6.02], [-8.027, 0.0, 6.02], [-4.013, 0.0, 6.02], [-3.88, 4.154, 7.924], [-0.064, 4.237, 8.055], [-6.017, 2.858, 8.057], [-8.002, 4.368, 8.081], [-1.895, 2.574, 8.146], [-10.007, 2.787, 8.148], [-3.862, 2.139, 9.978], [-10.269, 5.207, 10.005], [-7.342, 5.351, 10.378], [-6.814, 2.155, 10.373], [-3.557, 5.034, 10.242], [-1.058, 5.381, 10.322], [-10.197, 2.379, 10.665], [-11.834, 3.74, 12.09], [-2.57, 0.944, 12.31], [-8.846, 0.759, 12.235], [-5.421, 3.257, 12.256], [-8.294, 3.602, 12.379], [-5.39, 0.458, 12.385], [-11.825, 0.897, 12.498], [-2.614, 3.673, 12.549], [-8.609, 0.747, 14.878], [-5.585, 3.519, 14.882], [-2.58, 0.727, 14.949], [-11.617, 3.61, 14.857], [-8.599, 3.582, 15.423], [-5.591, 0.686, 15.453], [-11.613, 0.766, 15.472], [-2.578, 3.57, 15.516], [-4.095, 2.128, 17.654], [-1.069, 5.005, 17.662], [-10.098, 2.173, 17.642], [-7.103, 4.967, 17.647], [-4.094, 4.972, 17.676], [-1.07, 2.166, 17.675], [-10.101, 5.007, 17.633], [-7.099, 2.131, 17.63], [-5.603, 3.553, 19.841], [-2.584, 0.733, 19.851], [-11.602, 3.585, 19.844], [-8.602, 0.731, 19.838], [-2.585, 3.571, 20.395], [-11.603, 0.746, 20.394], [-8.6, 3.569, 20.404], [-5.602, 0.717, 20.403], [-5.598, 3.553, 22.796], [-2.582, 0.738, 22.801], [-11.596, 3.579, 22.803], [-8.598, 0.718, 22.811], [-2.58, 3.578, 23.342], [-11.6, 0.742, 23.352], [-8.588, 3.555, 23.384], [-5.614, 0.715, 23.374], [-4.071, 2.143, 25.504], [-1.074, 5.007, 25.534], [-10.098, 2.149, 25.573], [-7.113, 4.958, 25.61], [-4.096, 4.981, 25.542], [-1.055, 2.176, 25.535], [-10.115, 4.99, 25.549], [-7.1, 2.116, 25.616]]}, "structure_relaxed_in_r2scan": {"lattice_angstrom": [[0.0, 5.676, 0.0], [-12.04, 0.0, 0.0], [2.513, 1.49, 44.005]], "species": ["Sb", "Sb", "Sb", "Sb", "Sc", "Sc", "Sc", "Sc", "Sc", "Sc", "Sc", "Ge", "Ge", "Ge", "Ge", "Ge", "Ge", "Sc", "Ge", "Ge", "Sc", "Ge", "Ge", "Ge", "Sc", "Ge", "Ge", "Ge", "Ge", "Ge", "Ge", "Ge", "Ge", "Ge", "Ge", "Ge", "Ge", "Ge", "Ge", "Ge", "Ge", "Ge", "Ge", "Ge", "Ge", "Ge", "Ge", "Ge", "Ge", "Ge", "Ge", "Ge", "Ge", "Ge", "Ge", "Ge", "Ge", "Ge", "Ge", "Ge", "Ge", "Ge", "Ge", "Ge", "Ge", "Ge", "Ge", "Ge", "Ge", "Ge", "Ge", "Ge", "Ge", "Ge", "Ge", "Ge", "Ge", "Ge", "Ge", "Ge", "Sc", "Sc", "Ge", "Ge", "Ge", "Ge", "Ge", "Ge", "Ge", "Ge", "Ge", "Sc", "Sc", "Sc", "Sc", "Sc", "Sc", "Sc", "Sc", "Sb", "Sb", "Sb", "Sb", "Sc", "Sc", "Sc", "Sc", "Sc", "Sc", "Sc", "Sc", "Sb", "Sb", "Sb", "Sb", "Sc", "Sc", "Sc", "Sc", "Sc", "Sc", "Sc", "Sc", "Sb", "Sb", "Sb", "Sb", "Sc", "Sc", "Sc", "Sc", "Sc", "Sc", "Sc", "Sc"], "cartesian_positions_angstrom": [[-7.958, 1.932, -16.337], [-11.131, 4.8, -16.299], [-1.945, 2.006, -16.252], [-5.055, 4.823, -16.298], [-4.983, 1.987, -15.821], [-2.057, 4.842, -15.709], [-8.124, 4.768, -15.506], [-10.859, 1.953, -15.501], [-11.73, 4.908, -13.09], [-2.168, 2.15, -13.126], [-4.842, 4.806, -13.231], [-9.501, 3.277, -13.384], [-9.431, 0.454, -13.324], [-4.922, 1.916, -13.255], [-2.246, 4.972, -13.046], [0.341, 2.428, -11.852], [-7.445, 4.665, -12.56], [-7.433, 1.828, -12.097], [-4.184, 2.799, -11.117], [-3.813, 5.69, -10.422], [-9.612, 4.253, -10.679], [-9.906, 1.438, -10.228], [-1.85, 1.572, -10.211], [0.002, 5.514, -10.268], [-6.192, 4.471, -10.107], [-6.051, 1.534, -9.838], [-6.029, 2.933, -7.843], [-8.102, 4.364, -8.115], [-3.959, 4.338, -8.091], [0.028, 4.277, -8.062], [-1.99, 2.834, -8.063], [-10.031, 2.791, -8.045], [-2.007, 1.419, -6.02], [-10.033, 1.419, -6.02], [-6.02, 1.419, -6.02], [0.0, 0.0, -6.02], [-8.027, 0.0, -6.02], [-4.013, 0.0, -6.02], [0.0, 4.257, -4.013], [-8.027, 4.257, -4.013], [-4.013, 4.257, -4.013], [-10.033, 2.838, -4.013], [-6.02, 2.838, -4.013], [-2.007, 2.838, -4.013], [-10.033, 1.419, -2.007], [-6.02, 1.419, -2.007], [-2.007, 1.419, -2.007], [-8.027, 0.0, -2.007], [-4.013, 0.0, -2.007], [0.0, 0.0, -2.007], [-8.027, 4.257, 0.0], [-4.013, 4.257, 0.0], [0.0, 4.257, 0.0], [-6.02, 2.838, 0.0], [-2.007, 2.838, 0.0], [-10.033, 2.838, 0.0], [-6.02, 1.419, 2.007], [-2.007, 1.419, 2.007], [-10.033, 1.419, 2.007], [-4.013, 0.0, 2.007], [0.0, 0.0, 2.007], [-8.027, 0.0, 2.007], [-4.013, 4.257, 4.013], [0.0, 4.257, 4.013], [-8.027, 4.257, 4.013], [-2.007, 2.838, 4.013], [-10.033, 2.838, 4.013], [-6.02, 2.838, 4.013], [-2.007, 1.419, 6.02], [-10.033, 1.419, 6.02], [-6.02, 1.419, 6.02], [0.0, 0.0, 6.02], [-8.027, 0.0, 6.02], [-4.013, 0.0, 6.02], [-3.923, 4.164, 7.954], [-0.134, 4.326, 8.062], [-6.028, 2.826, 8.054], [-8.0, 4.341, 8.072], [-1.861, 2.608, 8.127], [-10.076, 2.854, 8.108], [-3.832, 2.129, 9.982], [-10.357, 5.113, 10.036], [-7.267, 5.218, 10.36], [-6.892, 2.147, 10.37], [-3.553, 5.038, 10.248], [-1.176, 5.966, 10.042], [-10.172, 2.252, 10.567], [-11.646, 3.671, 12.124], [-2.513, 0.948, 12.35], [-8.725, 0.58, 12.244], [-5.404, 3.159, 12.263], [-8.391, 3.478, 12.391], [-5.42, 0.364, 12.349], [-11.776, 0.809, 12.448], [-2.471, 3.673, 12.507], [-8.515, 0.638, 14.852], [-5.518, 3.428, 14.863], [-2.51, 0.629, 14.935], [-11.552, 3.502, 14.83], [-8.525, 3.471, 15.424], [-5.514, 0.586, 15.44], [-11.538, 0.659, 15.452], [-2.514, 3.483, 15.49], [-4.028, 2.032, 17.626], [-0.993, 4.918, 17.666], [-10.026, 2.064, 17.666], [-7.018, 4.856, 17.65], [-4.008, 4.879, 17.694], [-1.002, 2.08, 17.658], [-10.024, 4.895, 17.602], [-7.032, 2.019, 17.614], [-5.519, 3.44, 19.828], [-2.509, 0.647, 19.841], [-11.525, 3.492, 19.828], [-8.528, 0.617, 19.824], [-2.496, 3.484, 20.388], [-11.532, 0.655, 20.391], [-8.522, 3.454, 20.397], [-5.534, 0.602, 20.397], [-5.533, 3.438, 22.774], [-2.495, 0.644, 22.789], [-11.528, 3.492, 22.784], [-8.521, 0.617, 22.782], [-2.507, 3.482, 23.334], [-11.525, 0.654, 23.343], [-8.518, 3.456, 23.37], [-5.531, 0.603, 23.364], [-3.994, 2.037, 25.475], [-1.005, 4.914, 25.519], [-10.024, 2.06, 25.568], [-7.033, 4.854, 25.588], [-4.024, 4.871, 25.531], [-0.976, 2.079, 25.521], [-10.047, 4.896, 25.501], [-7.013, 2.021, 25.554]]}}], "notes_on_the_results": {"notes": ["at hole barriers under 0.02 eV the Fermi level is inside r²SCAN's own valence band, whose holes may hold the barrier up", "in its cell the two crystals have mixed, so the interface isn't abrupt: the barrier there is that of the mixed layer found, and not of the contact's own crystal and face, and the interface energy includes the heat of that reaction, as far as this thin cell and short search let it go", "the search could add or remove atoms at the chemical potentials given, as if from a reservoir, and the interface energy includes what that gained; had the two crystals been their only source, with pure elements left over, the same cells would give 0.61 J/m², or less if those elements reacted in turn"]}, "run_times": ["structure search with the learned potential PET-MAD (135 atoms): 652 s on 16 vCPUs (AMD EPYC).", "r²SCAN relaxation in our DFT code (135 atoms): 1,431 s on 16 vCPUs (Intel Xeon).", "r²SCAN single point in our DFT code (135 atoms): 1,058 s on 16 vCPUs (AMD EPYC)."]}